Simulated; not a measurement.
{"formula": "Mg2Fe3Ge", "space_group": "P6_3/mmc", "property": "electric field gradients and quadrupole couplings", "method": {"name": "r²SCAN", "program": "dft", "known_error": "In our tests on 74 crystals, none a known magnet or with a U, 83 quadrupole couplings lay typically 10% from the measured ones, but small ones can be far off, and in four salts with nearly degenerate d orbitals Fe's Mössbauer splittings were mostly 1.6 to 3 times too large."}, "notes": ["The gradients are for atoms at rest. Vzz is the tensor's principal value of largest size. A coupling is the size of eQVzz/h, for the isotope's tabulated quadrupole moment Q (Stone, IAEA, INDC(NDS)-0833, 2021).", "The gradients are those of the magnetic state, whose order, uneven filling of the orbitals or slight distortion can give a site a gradient or an asymmetry that the structure's symmetry forbids. Where it makes a site's atoms differ, the largest is given. An NQR line leaves out the hyperfine field of that order, which would split it.", "The remaining notes are on the crystal's structure and ground state.", "r²SCAN puts the magnetic metals Cr, Fe and Co too low in energy beside many of their compounds, so one that has been made can seem unstable, most of all where that element is among its competing phases.", "r²SCAN can give a metal moments that are too large, or that the real one lacks, and can choose the wrong order."], "caution": "Some of these results are doubtful; see the notes after them.", "values": {"sites": {"Mg": {"Vzz_1e21_V_per_m2": -1.14, "asymmetry": 0.0, "Vzz_axis": "along c (towards a neighbouring Mg)", "isotope": "25Mg", "quadrupole_coupling_size_MHz": 5.47, "highest_NQR_line_MHz": 1.64}, "Fe": {"Vzz_1e21_V_per_m2": -9.09, "asymmetry": 0.09}, "Ge": {"Vzz_1e21_V_per_m2": -13.7, "asymmetry": 0.0, "isotope": "73Ge", "quadrupole_coupling_size_MHz": 64.8, "highest_NQR_line_MHz": 10.8}}}, "structure": {"cell": {"a": 5.05, "c": 8.157}, "sites": [["Mg", "4f", "1/3", "2/3", 0.0626], ["Fe", "6h", 0.8344, 0.6688, 0.25], ["Ge", "2a", 0, 0, 0]], "relaxed_in": "r²SCAN", "starting_structure": "a calculated one from the Alexandria database"}, "ground_state": {"method": "r²SCAN", "program": "dft", "energy_above_hull_meV_per_atom": 146, "magnetic_order": "antiferromagnetic"}, "notes_on_the_results": {"notes": ["At Fe and Ge, a coarser mesh of k-points may change the gradient by up to a quarter, or by 0.04 × 10²¹ V/m² where it is small."]}, "run_times": {"this_property": ["r²SCAN single point with electric field gradients, 2 runs (12 atoms, spin-polarised): 35 s (1,352 k-points) and 38 s (600 k-points) on 16 vCPUs."]}}